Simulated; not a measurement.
{"molecule": "Ta(CH2Ph)Cl4", "what": "The cross section and rate for the ionisation of (benzyl)tetrachlorotantalum by electrons, with its polarisability, in the gas", "formula": "C7H7Cl4Ta", "ligands": {"CH2Ph": "benzyl"}, "about": "Each species is calculated as one molecule in vacuum, in its lowest form found. Molecules are chosen to fill series, and some have never been made.", "series": ["The ions of TaCl4X, in the gas"], "method": {"structure": "The lowest form found of the neutral, a singlet, from starts that the learned potential OrbMol-v2 proposed. It was relaxed in ωB97X-D3(BJ), in PySCF.", "cross_section": "The binary-encounter-Bethe (BEB) model of Kim and Rudd (Phys. Rev. A 50, 3954), a formula with no fitted constant, on the binding and kinetic energies of Hartree–Fock orbitals from PySCF 2.15.1. Those are in def2-TZVP. The level with the largest share (97%) of the orbital that ωB97X-D3(BJ)'s ion lacks is moved to ωB97M-V's vertical ionisation energy, as is any that lies above that, and the others keep Hartree–Fock's energies, which are often too deep. The rates depend strongly on those levels, so they're rougher than the peak. It's the total over all the ions that a collision gives, but leaves out excitation followed by autoionisation. Orbitals of like energies are listed together. Atoms beyond Ne have that basis uncontracted, and SBKJC core potentials, after Huo and Kim (Chem. Phys. Lett. 319, 576). Ionisation from those cores is left out.", "on_G₀W₀'s_levels": "The same sum, on ωB97X-D3(BJ)'s orbitals in that basis, with their binding energies from PySCF's G₀W₀ (density-fitted, by analytic continuation), and with no level moved. Each estimates a band of the photoelectron spectrum, without spin–orbit coupling, though beyond about 20 eV a real band often breaks up into satellites. Levels that DFT puts deeper than 40 eV only keep DFT's energies, and are marked so. A level's make-up is Löwdin's, in the free atoms' orbitals.", "dipole_and_polarisability": "ωB97M-V without its VV10 term, in PySCF, with all electrons in x2c-TZVPPall and diffuse functions. The polarisability is the electronic part alone, from the dipole in small static fields."}, "checks_against_measurements": ["On 1 measured peak cross section of a transition metal's compound, BEB on Hartree–Fock's levels is off by 0.30 Å² (2.0%), but that is too few to judge. BEB on G₀W₀'s levels is off by 9.7%.", "The rates, and the cross sections away from the peak, aren't checked.", "On 23 measured first photoelectron bands of transition metals' compounds (mostly closed shells), G₀W₀ is off by a mean of 0.25 eV (2.6%) and at most 0.7 eV, which passes the limit of 5% that was set beforehand. Their deeper levels aren't checked.", "On 16 measured polarisabilities (of hydrides, halides, three metallocenes and OsO4), ωB97M-V is off by a mean of 0.31 Å³ (3.6%), which passes the limit of 6% that was set beforehand, as do its trends. It had no case like this one, so this counts as unchecked."], "vertical_ionisation_energy_eV": {"ωB97M-V": 8.89, "PBE0-D3(BJ)": 8.74, "r²SCAN-D4": 8.62, "B2GP-PLYP-D3(BJ)": 8.89}, "Hartree–Fock_orbitals_[binding_eV,kinetic_eV,electrons]": [[9.3, 30.8, 2, "moved to the ionisation energy"], [9.8, 28.6, 2], [11.7, 29.2, 2], [11.8, 25.9, 2], [12.1, 25.2, 2], [12.4, 24.2, 2], [12.7, 24.8, 2], [13.0, 26.7, 2], [13.3, 23.1, 2], [13.8, 29.3, 4], [14.3, 29.1, 4], [14.6, 22.0, 2], [14.7, 27.3, 4], [15.3, 27.5, 2], [15.8, 24.6, 2], [15.8, 30.6, 2], [16.6, 31.8, 4], [18.1, 34.5, 4], [19.6, 27.0, 2], [22.3, 38.3, 2], [23.2, 38.1, 2], [25.8, 39.4, 2], [28.3, 41.8, 2], [29.2, 37.1, 2], [29.3, 16.7, 6], [30.0, 16.4, 2], [32.2, 38.6, 2], [52.7, 46.6, 6], [91.8, 36.2, 2], [306.5, 435.9, 14]], "BEB_cross_section_Å²": {"10 eV": 0.226, "12 eV": 0.94, "15 eV": 3.73, "20 eV": 10.5, "30 eV": 20.2, "50 eV": 28.3, "70 eV": 30.0, "100 eV": 29.1, "200 eV": 23.0, "500 eV": 13.4, "1000 eV": 8.11}, "its_peak": {"eV": 74, "Å²": 30.0}, "BEB_rate_coefficient_for_Maxwellian_electrons_m³_per_s": {"kT = 2 eV": {"value": 6.6e-16, "with_the_methods'_highest_and_lowest_ionisation_energies": [6.6e-16, 7.1e-16]}, "kT = 3 eV": {"value": 5.5e-15, "with_the_methods'_highest_and_lowest_ionisation_energies": [5.5e-15, 5.7e-15]}, "kT = 5 eV": {"value": 3.7e-14, "with_the_methods'_highest_and_lowest_ionisation_energies": [3.7e-14, 3.8e-14]}, "kT = 10 eV": {"value": 2e-13, "with_the_methods'_highest_and_lowest_ionisation_energies": [2e-13, 2e-13]}}, "on_G₀W₀'s_levels": {"G₀W₀_levels_[binding_eV,kinetic_eV,electrons,make-up]": [[9.0, 32.8, 2, "72% C 2p"], [9.7, 30.6, 2, "90% C 2p"], [10.8, 29.4, 2, "59% Cl 3p, 36% C 2p"], [10.9, 26.3, 2, "95% Cl 3p"], [11.1, 25.6, 2, "96% Cl 3p"], [11.4, 24.5, 2, "98% Cl 3p"], [11.7, 25.4, 2, "73% Cl 3p, 23% C 2p"], [12.0, 28.3, 2, "69% Cl 3p"], [12.1, 24.1, 2, "75% Cl 3p, 20% C 2p"], [12.5, 34.2, 4, "50% C 2p, 29% Cl 3p"], [12.9, 24.4, 2, "72% Cl 3p"], [13.0, 29.2, 2, "36% C 2p, 35% Cl 3p"], [13.3, 22.3, 2, "73% Cl 3p, 21% Ta 5d"], [13.3, 27.0, 4, "68% Cl 3p"], [13.8, 27.6, 2, "45% Cl 3p, 30% C 2p"], [14.2, 31.0, 2, "58% C 2p, 24% H 1s"], [14.4, 27.8, 2, "40% Cl 3p, 38% C 2p"], [14.7, 29.0, 2, "67% C 2p"], [15.0, 32.9, 2, "71% C 2p, 23% H 1s"], [16.1, 34.6, 4, "64% C 2p, 20% H 1s"], [17.5, 27.6, 2, "60% C 2p, 27% H 1s"], [19.5, 38.6, 2, "50% C 2p, 28% C 2s"], [20.2, 38.6, 2, "53% C 2p, 29% C 2s"], [22.0, 40.4, 2, "47% C 2s, 31% C 2p"], [24.1, 42.7, 2, "59% C 2s, 27% C 2p"], [24.4, 16.3, 6, "90% Cl 3s"], [24.6, 39.7, 2, "56% C 2s, 25% C 2p"], [25.1, 15.9, 2, "76% Cl 3s"], [27.1, 39.0, 2, "72% C 2s"], [47.6, 46.5, 6, "98% Ta 5p", "DFT's"], [82.1, 36.6, 2, "97% Ta 5s", "DFT's"], [280.4, 435.4, 14, "99% C 1s", "DFT's"]], "BEB_cross_section_Å²": {"10 eV": 0.22, "12 eV": 1.34, "15 eV": 5.71, "20 eV": 14.0, "30 eV": 25.2, "50 eV": 33.7, "70 eV": 35.1, "100 eV": 33.7, "200 eV": 26.2, "500 eV": 15.1, "1000 eV": 9.1}, "its_peak": {"eV": 70, "Å²": 35.1}, "BEB_rate_coefficient_for_Maxwellian_electrons_m³_per_s": {"kT = 2 eV": 9.1e-16, "kT = 3 eV": 7.6e-15, "kT = 5 eV": 5e-14, "kT = 10 eV": 2.5e-13}, "agreement": "Its first level, at 8.98 eV, is 1% above ωB97M-V's vertical ionisation energy. Its peak is 17% above that on Hartree–Fock's levels, and its rate at kT = 3 eV is 38% above theirs."}, "in_ωB97M-V": {"dipole_moment_D": 3.41, "mean_polarisability_Å³": 27.0}, "atoms_in_ωB97X-D3(BJ)_Å": "Ta 0.000 0.000 0.000; C -1.179 0.400 -2.997; C -1.925 1.497 -3.417; C -3.157 1.776 -2.822; C -3.661 0.924 -1.836; C -2.917 -0.172 -1.413; C -1.645 -0.444 -1.964; C -0.758 -1.494 -1.371; H -0.213 0.193 -3.460; H -1.538 2.144 -4.208; H -3.733 2.650 -3.139; H -4.638 1.121 -1.387; H -3.312 -0.828 -0.636; H -1.304 -2.307 -0.880; H -0.002 -1.879 -2.066; Cl -1.606 -0.738 1.511; Cl 1.594 -0.523 1.551; Cl 1.715 0.370 -1.525; Cl -0.713 2.177 0.013", "run_times": ["ωB97X-D3(BJ) relaxations of a neutral species, with its vibrations, and its single points in four functionals and with spin–orbit coupling, and its ions at that structure, its Hartree–Fock orbitals and its dipole in small fields, in PySCF (19 atoms): 2,249 s on 16 vCPUs (Intel Xeon).", "ωB97X-D3(BJ) single points of a neutral and its cation, with the neutral's Hartree–Fock orbitals and G0W0 levels, in PySCF (19 atoms): 602 s on 16 vCPUs (AMD EPYC)."]}